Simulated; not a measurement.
{"formula": "K3TbCl6", "space_group": "P2_1/c", "property": "effective masses", "method": {"name": "r²SCAN+rVV10 without spin–orbit coupling or phonons, as the bare bands' conductivity masses, averaged over each edge's carriers at 300 K", "program": "Our DFT code and BoltzTraP2 26.3.1"}, "notes": ["A carrier's mass is the harmonic mean over directions.", "The distance to the next band is the least at one k-point, among the states within 0.1 eV of the edge.", "A density-of-states mass gives the effective density of states at 300 K, and can lie under the conductivity mass where a band isn't parabolic.", "Real 4f levels, which are left out, can lie within the gap, and then take the place of a band edge.", "Spin–orbit coupling splits a degenerate valence top, and can make the holes' density-of-states mass lighter.", "Coordinates of k are in the reciprocal axes of the conventional cell.", "The remaining notes are on the crystal's structure and ground state.", "Tb is calculated as trivalent, with its 4f electrons held in the core, so their moment and levels are left out. Its PAW file is pslibrary's, regenerated with an added f projector that was set by agreement with VASP.", "The gap in r²SCAN+rVV10 is usually too narrow, but the 4f levels that are left out, above all Pr's and Tb's, can really lie inside a wide gap, and make the real one narrower still."], "caution": "Some of these results are doubtful; see the notes after them.", "values": {"electron_mass_mₑ": 14, "electron_masses_by_direction_mₑ": {"along b": 9.6, "at 11° from c": 14, "at 11° from the normal to the bc plane": 26}, "electron_density_of_states_mass_mₑ": 10, "effective_density_of_conduction_states_at_300_K_per_cm3": 8e+20, "conduction_bottom_at": "Γ", "distance_to_the_next_conduction_band_eV": 0.0, "hole_mass_mₑ": 16, "hole_masses_by_direction_mₑ": {"at 2° from the normal to the ab plane": 7.5, "along b": 36, "at 2° from a": 36}, "hole_density_of_states_mass_mₑ": 20, "effective_density_of_valence_states_at_300_K_per_cm3": 2.3e+21, "valence_top_at": "zone-boundary point k = (0.5, 0, 0)", "distance_to_the_next_valence_band_eV": 0.0}, "structure": {"cell": {"a": 7.248, "b": 7.907, "c": 12.523, "beta": 123.11}, "sites": [["K", "2a", 0, 0, 0], ["K", "4e", 0.2105, 0.0839, 0.7441], ["Tb", "2d", 0.5, 0, 0.5], ["Cl", "4e", 0.1458, 0.173, 0.4439], ["Cl", "4e", 0.2633, 0.717, 0.4244], ["Cl", "4e", 0.4025, 0.057, 0.2666]], "relaxed_in": "r²SCAN+rVV10", "starting_structure": "a calculated one from the Open Quantum Materials Database"}, "ground_state": {"method": "r²SCAN+rVV10", "program": "our DFT code", "energy_above_hull_meV_per_atom": 24, "magnetic_order_without_4f_moments": "none"}, "notes_on_the_results": {"notes": ["Two bands meet at the valence top, to within 5 meV.", "HSE06 puts the valence top at Γ, so the holes' masses may differ from these.", "The remaining notes are on the crystal's structure and ground state.", "Another structure of this formula, one built by analogy with a form of K₃YCl₆, in space group P2_1/c too but with its atoms arranged differently, lies 6 meV per atom below the crystal."], "on_the_method": {"known_error": "We have no test on bands as narrow as its electrons' and holes', whose masses depend strongly on the functional, and whose real carriers often hop as small polarons."}}, "run_times": {"this_property": ["Our DFT code, r²SCAN+rVV10 single point with band energies, 5 runs (20 atoms, 24 k-points): from 8 s (bands at 33 k-points) to 93 s (bands at 320 k-points) on 16 vCPUs, summing to 4.3 min.", "Our DFT code, r²SCAN+rVV10 single point with band energies (20 atoms, 24 k-points, bands at 1 k-point): 23 s on 4 vCPUs (Intel Xeon).", "BoltzTraP2, band interpolation and Boltzmann transport (20 atoms, 21 bands, 334 irreducible k-points): 6 s on 4 vCPUs (Intel Xeon).", "Together these used 70 vCPU-minutes."]}}